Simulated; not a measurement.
{"formula": "K2Si2O5", "space_group": "Cc", "property": "point defect", "of": {"defect": "N on O's site", "site": ["O", "4a", 0.1791, 0.1705, 0.3202]}, "method": {"name": "HSE06 supercell at one k-point, with the atoms held where r²SCAN left them after a search in PBEsol, and corrected for its size", "program": "VASP 6.6.1, with our DFT code for the band gap and the permittivities, and pydefect 0.10.1 for the correction"}, "notes": ["Charges from +1 to −1 were calculated, in a supercell of 54 atoms whose images lie 10.0 Å apart. There, at one mean-value k-point, away from Γ, VASP relaxed 14 defect structures with PBEsol, and then, with r²SCAN, the best at each charge that the defect held. A relaxation stops, often at its first step in the second functional, once it is predicted to gain under 4 meV more in the first or 8 meV in the second, and that gain is counted. One that runs out of steps may have up to 50 meV left. The size correction (after Kumagai and Oba) uses a static permittivity of 5.5 to 7.3 by axis. Of three sites it is on the one that is lowest at a charge of −1, by 0.02 and 1.71 eV in PBEsol. Its other charges were started only there, and on another site its levels may differ. Of the 15 sites that O has, only three were calculated.", "Each charge's spin was chosen at a k-point that splits degenerate levels, and in PBEsol unless another came close there, so a higher one may be the true one. Only the nearest neighbours are listed, so longer bonds may be left out.", "The remaining notes are on the crystal's structure and ground state.", "The gap in r²SCAN is typically 20 to 30% too narrow, by our tests."], "caution": "Some of these results are doubtful; see the notes after them.", "values": {"host_band_gap_eV": 6.17, "stable_charges": null, "transition_levels": [{"charges": "+1/0", "above_valence_band_eV": null, "below_conduction_band_eV": null}, {"charges": "0/-1", "above_valence_band_eV": 2.34, "below_conduction_band_eV": 3.83}]}, "structure": {"cell": {"a": 16.445, "b": 11.258, "c": 9.958, "beta": 116.19}, "sites": [["K", "4a", 0, 0.015, 0], ["K", "4a", 0.0221, 0.2366, 0.7626], ["K", "4a", 0.0611, 0.4768, 0.9441], ["K", "4a", 0.1587, 0.2236, 0.6012], ["K", "4a", 0.3106, 0.2318, -0.0035], ["K", "4a", 0.363, 0.2413, 0.4082], ["Si", "4a", 0.1046, 0.2713, 0.2158], ["Si", "4a", 0.2007, 0.0269, 0.3541], ["Si", "4a", 0.2205, 0.4839, 0.8026], ["Si", "4a", 0.3284, 0.0175, 0.7001], ["Si", "4a", 0.3416, 0.4823, 0.6433], ["Si", "4a", 0.446, 0.2525, 0.8028], ["O", "4a", 0.0404, 0.298, 0.3023], ["O", "4a", 0.047, 0.2432, 0.0455], ["O", "4a", 0.1199, 0.058, 0.7625], ["O", "4a", 0.1614, 0.3804, 0.8191], ["O", "4a", 0.1658, 0.3915, 0.2402], ["O", "4a", 0.1791, 0.1705, 0.3202], ["O", "4a", 0.2374, 0.015, 0.5372], ["O", "4a", 0.2557, 0.4411, 0.677], ["O", "4a", 0.2907, 0.0039, 0.828], ["O", "4a", 0.3086, 0.4815, 0.4605], ["O", "4a", 0.3647, 0.1558, 0.7126], ["O", "4a", 0.3818, 0.3959, 0.22], ["O", "4a", 0.4004, 0.0818, 0.2235], ["O", "4a", 0.4155, 0.3716, 0.6954], ["O", "4a", 0.4641, 0.2762, 0.9689]], "relaxed_in": "r²SCAN", "starting_structure": "a measured one from the Crystallography Open Database"}, "ground_state": {"method": "r²SCAN", "program": "our DFT code", "energy_above_hull_meV_per_atom": 0, "magnetic_order": "none"}, "notes_on_the_results": {"notes": ["VASP then ran HSE06 on three of the defect's structures and on the perfect cell, with the atoms held. Those are the states that were stable in r²SCAN or might become so, and the hybrid hasn't tested any other charge. The valence-band top is the perfect cell's highest level, moved by r²SCAN's step from its k-point to the true top, and the gap of 6.2 eV is HSE06's by our DFT code.", "The study in r²SCAN has these doubts. At a charge of +1, but for the move of the valence-band top to HSE06's, holes are bound hardly more deeply than in the perfect crystal, if at all, and may lie on the host. So that charge isn't counted. Whether a charge more positive than 0 is stable isn't known, since that turns on an energy that this method can't give. The hybrid ran only on its structures, so a level beside a charge of +1 isn't settled here either.", "As the Fermi level rises through the gap, the defect's charge seems to go from +1 to 0, then −1. (+1/0) isn't settled, and came out 0.53 eV above the valence-band top and 5.64 eV below the conduction-band bottom. (0/−1) lies 2.34 eV above the valence-band top and 3.83 eV below the conduction-band bottom.", "Counting from the valence-band top, the study from r²SCAN's energies, in the same gap, has (+1/0) at 0.79 eV; (0/−1) at 2.44 eV. Not all of that study's levels are settled.", "At a charge of −1, it has 2 Si at 1.65 Å, where O had 2 Si at 1.66 Å. At a charge of 0, with one unpaired electron and 66% of the atoms' spin on one N, it has 2 Si at 1.70 Å, where O had 2 Si at 1.66 Å. At a charge of +1, with two unpaired electrons and 55% of the atoms' spin on one N, it has 2 Si at 1.73 Å, where O had 2 Si at 1.66 Å.", "At a charge of +1, HSE06 leaves a force of 1.2 eV/Å, net of any in the perfect cell, on an atom, so that state might gain up to some tenths of an eV by relaxing.", "HSE06 often makes so wide a gap too narrow, by a few tenths of an eV or, in the widest, by over 2 eV, so levels may lie further from one edge or both than is given, and one just inside the true gap may be missed.", "Another form of this crystal is 4 meV per atom lower, so this one may be unstable to a distortion that this supercell can't hold."], "on_the_method": {"known_error": "Only two deep acceptors' levels were checked, which were 0.06 and 0.13 eV deeper than measured."}}, "run_times": {"this_property": ["Our DFT code, r²SCAN single point (54 atoms, 12 k-points): 25 s on 16 vCPUs (Intel Xeon).", "Our DFT code, HSE06 single point (54 atoms, 9 k-points): 2.9 min on 32 vCPUs (Intel Xeon).", "Our DFT code, r²SCAN single point with band energies (54 atoms, 3×3×3 k-mesh, bands at 4 k-points): 20 s on 16 vCPUs (Intel Xeon).", "Our DFT code, r²SCAN DFPT Γ-point phonons, permittivity and Born charges with their ground state (54 atoms, 12 k-points, further k-points of its own for the field's response): 6.5 min on 16 vCPUs (Intel Xeon).", "pydefect, finite-size charge corrections, 14 runs: 2 to 3 s each on 4 vCPUs, summing to 32 s.", "Its runs, timed or not, include those on the perfect crystal, and the semilocal search for the defect's structures."]}}